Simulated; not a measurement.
{"formula": "Ca3Cu2O4Cl2", "space_group": "I4/mmm", "property": "dielectric response", "method": {"name": "r²SCAN finite displacements for the vibrations and the Born charges, by forces and Berry phases, and HSE06 perturbation theory for the electronic permittivity, at 0 K, in its magnetic order and averaged over that order's domains", "program": "dft", "known_error": "In our tests of this method on magnetic insulators in which HSE06 gave a value, most of them with a U, the electronic permittivity was typically 5% from the measured one (12 crystals, whose mean errors reached 10%), and the static one typically 7% (15, many measured at room temperature, whose mean errors reached 21%)."}, "notes": ["Perturbation theory here doesn't take r²SCAN with spin, so the electronic permittivity is HSE06's, on the same structure.", "The indices and the reflectance, at normal incidence, hold well below the gap and above the vibrations, and the polarisability is by Clausius and Mossotti's relation. A single permittivity is a mean over directions, and the single index and the reflectance follow from the mean electronic permittivity. The principal indices are listed lowest first, and the birefringence is their spread.", "Tensors have x along a and y in the plane of a and b, and a Born tensor is that of the atom at its site's listed position, with a row for each direction of the field. An element's sites are numbered in the structure's order.", "The listed frequencies are harmonic, at Γ and transverse, with each degenerate set given once. Stability away from Γ wasn't calculated.", "The remaining notes are on the crystal's structure and ground state.", "r²SCAN can choose the wrong magnetic order, or give one to a crystal that really has none."], "caution": "Some of these results are doubtful; see the notes after them.", "values": {"static_permittivity": 11.9, "electronic_permittivity": 4.12, "ionic_permittivity": 7.82, "refractive_index": 2.03, "principal_refractive_indices": [1.887, 2.099, 2.099], "birefringence": 0.212, "reflectance_below_the_gap": 0.116, "electronic_polarisability_Å3_per_formula_unit": 19.3, "static_permittivity_tensor": [[12.0, 0, 0], [0, 12.0, 0], [0, 0, 11.9]], "electronic_permittivity_tensor": [[4.4, 0, 0], [0, 4.4, 0], [0, 0, 3.56]], "born_charges_e": [{"site": "Ca1", "mean": 2.33, "tensor": [[2.36, 0, 0], [0, 2.36, 0], [0, 0, 2.25]]}, {"site": "Ca2", "mean": 2.51, "tensor": [[2.48, 0, 0], [0, 2.48, 0], [0, 0, 2.57]]}, {"site": "Cu", "mean": 1.87, "tensor": [[2.42, 0, 0], [0, 2.42, 0], [0, 0, 0.76]]}, {"site": "O", "mean": -2.1, "tensor": [[-3.05, 0, 0], [0, -1.79, 0], [0, 0, -1.46]]}, {"site": "Cl", "mean": -1.34, "tensor": [[-1.24, 0, 0], [0, -1.24, 0], [0, 0, -1.54]]}], "infrared_active_frequencies_cm-1": [105, 152, 162, 165, 209, 303, 338, 359, 615], "permittivity_that_each_adds": [0.45, 1.88, 0.92, 0.29, 1.95, 0.33, 1.12, 0.28, 0.61], "other_optical_frequencies_cm-1": [78, 111, 154, 175, 186, 197, 256, 274, 346, 424, 612], "highest_polar_longitudinal_frequency_cm-1": 690}, "structure": {"cell": {"a": 3.841, "c": 21.506}, "sites": [["Ca", "2a", 0, 0, 0], ["Ca", "4e", 0, 0, 0.1457], ["Cu", "4e", 0, 0, 0.4293], ["O", "8g", 0, 0.5, 0.074], ["Cl", "4e", 0, 0, 0.2997]], "relaxed_in": "r²SCAN", "starting_structure": "a calculated one from the Materials Project"}, "ground_state": {"method": "r²SCAN", "program": "dft", "energy_above_hull_meV_per_atom": 0, "magnetic_order": "antiferromagnetic"}, "notes_on_the_results": {"notes": ["Of the 7.82 that the ions add to the mean permittivity, 1.95 comes from the vibration at 209 cm⁻¹ (kinetic energy 68% Ca and 24% Cu), 1.88 from that at 152 cm⁻¹ (75% Cl and 20% Ca) and 1.12 from that at 338 cm⁻¹ (83% O and 17% Cu). The lowest vibration that adds 0.1 or more is at 105 cm⁻¹ (66% Cl, 15% Ca and 13% Cu), and adds 0.45. The polar vibrations' mean frequency, weighted by what each adds and taken over inverse squares, is 185 cm⁻¹.", "The lowest optical vibration's kinetic energy is 38% Ca, 35% Cu, 17% O and 10% Cl, and the highest one's 87% O and 13% Cu.", "Where the gap without exact exchange is narrow or closed, as it is here, HSE06's electronic permittivity can be far off.", "Whether it has a gap depends on its magnetic state, since it is a metal in at least one other that was tried.", "The structure's symmetry forbids piezoelectricity.", "For comparison, the crystal was relaxed again and calculated wholly in PBEsol, with a U of 7 eV on Cu. Its volume there is 2.0% smaller. Its gap on the k-mesh is then 0.74 eV. That gives a mean electronic permittivity of 6.10 and a static one of 15.1, with the lowest vibration at 74 cm⁻¹. That relaxation, and any run in PBEsol with phonons or Berry phases, count in this record's times, but not in its values.", "The remaining notes are on the crystal's structure and ground state.", "Without a U, the gap in r²SCAN of a compound with moments on an open d shell can be several times too narrow."]}, "run_times": {"this_property": ["r²SCAN finite-difference Γ-point phonons with their ground state (22 atoms, 64 k-points, spin-polarised): 2.4 min on 16 vCPUs (AMD EPYC).", "r²SCAN single point with Berry-phase polarisation, 15 runs (22 atoms, 7×7×7 k-mesh, spin-polarised): 14 s to 2.7 min each on 16 vCPUs (AMD EPYC), summing to 21 min.", "HSE06 single point (22 atoms, 32 k-points, spin-polarised): 72 s on 16 vCPUs (AMD EPYC).", "HSE06 DFPT permittivity and Born charges with their ground state (22 atoms, 32 k-points, further k-points of its own for the field's response, spin-polarised): 6.1 min on 32 vCPUs (AMD EPYC).", "PBEsol+U single point, 4 runs (22 atoms, spin-polarised): from 10 s (24 k-points, light settings) to 17 s (36 k-points) on 4 vCPUs (AMD EPYC), summing to 56 s.", "PBEsol+U single point (22 atoms, 128 k-points, spin-polarised): 10 s on 16 vCPUs (AMD EPYC).", "PBEsol+U search for the lowest filling of the orbitals, 2 runs (22 atoms, 15 k-points, spin-polarised, light settings): 9 to 16 s each on 4 vCPUs (AMD EPYC).", "PBEsol+U relaxation (22 atoms, 36 k-points, spin-polarised, 7 steps): 17 s on 16 vCPUs (AMD EPYC).", "PBEsol+U single point with band energies, 4 runs (22 atoms, 128 k-points, spin-polarised): from 12 s (bands at 8 k-points) to 24 s (bands at 79 k-points) on 16 vCPUs (AMD EPYC), summing to 69 s.", "PBEsol+U DFPT Γ-point phonons, permittivity and Born charges with their ground state (22 atoms, 48 k-points, 120-point k-mesh for the density and further k-points of its own for the field's response, spin-polarised): 3.4 min on 16 vCPUs (AMD EPYC).", "Together these used 11 vCPU-hours."]}}